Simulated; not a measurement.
{"property": "capture of carriers at a defect's level", "host": "hexagonal La₂O₃", "formula": "La2O3", "space_group": "P-3m1", "defect": "Co on a site of La", "symbol": "Co_La", "level": "(0/-1)", "series": ["Capture at the levels of Co_La in hexagonal La₂O₃", "Capture at the (0/-1) level of Co_La in hexagonal La₂O₃, alone and with a neighbouring defect", "Capture at the (0/-1) level of defects on a site of La in hexagonal La₂O₃", "Capture at the (0/-1) level of Co on a cation's site, in several hosts"], "method": "Every value is calculated by DFT, and not measured, in our plane-wave PAW DFT code. Each is under its method's name: the screened hybrid HSE06; DD-r²SCAN, which is r²SCAN with a share of 1/ε∞ = 0.225 of unscreened exact exchange; the middle-range hybrid HISS; or plain r²SCAN, whose gap is too narrow. The cell has 120 sites, on r²SCAN's lattice, with one mean-value k-point and smooth cutoffs centred on 510 eV (HSE06 and HISS) and 540 eV (DD-r²SCAN and r²SCAN). Each charge's start came from a search of many sites, shapes and spins in r²SCAN and HSE06. HSE06 relaxed those starts. To find two states that a downhill path joins, one charge's structure is then given the other charge and relaxed. Each method relaxed both states at those spins, and followed each along the line through the minima, with closed shells kept unpolarised. Lower electronic states were searched for at both minima's structures, and not at the other points. The points take a looser SCF tolerance than the default, which moved a test's energy by under 0.2 meV. Where the carrier leaves its orbital on the defect, the difference of the two curves is extended as a straight line. Levels have Kumagai and Oba's correction (Phys. Rev. B 89, 195205), and count from that method's own band edges. The ions beyond the cell are added, as a second vibration that a point charge displaces, to the relaxation energies, Huang–Rhys factors, light, barriers and cross-sections. Cross-sections follow Alkauskas, Yan and Van de Walle (Phys. Rev. B 90, 075202), on each method's anharmonic curves. All take HSE06's electron–phonon coupling with the bands within 26 meV of the edge, uncorrected for the cell's charge, and a point charge's Sommerfeld factor at HSE06's harmonic mean mass. That analysis is by our own code. There is no spin–orbit coupling, dispersion term, vibrational entropy or narrowing of the gap by vibrations.", "lab_check": {"result": "This kind missed most of the marks that were set before it was compared with measurements. Only its levels passed. The figures are HSE06's, mostly for Si, Ge and GaN, and no gate oxide or silicon nitride was checked.", "levels": "Passed in HSE06 and DD-r²SCAN, and missed in the other two. 55 of 57 were found, and missed by 0.13 eV on average (10% of the gap), and by up to 0.67. DD-r²SCAN's missed by 0.13, HISS's by 0.18 and r²SCAN's by 0.28. Differences within a host missed by 0.14 eV, which is 90% of their mean size, though those over 0.2 eV had the right sign in 93% of pairs. The only three in oxides (Ga₂O₃ and ZnO) were all about 0.4 eV too shallow (34 to 71% of their depth). HSE06's gaps of GaN and AlN are 8% too narrow, and the other hybrids' 5 to 16% too wide. Oxides' gaps may be further off.", "relaxation_energies": "Missed. 20 were too large by 0.17 eV on average (53% of the measured mean), as an offset and not a factor, and the other hybrids' were larger still. In GaN about 0.07 eV of that comes from how the measured ones are defined. Changes within a host were good to 28%, and those over 0.1 eV had the right sign in 96% of pairs. Ten phonon energies were 37% too low, largely as they leave out the ions beyond the cell.", "light": "Missed. All 16 energies were too low, by 0.45 eV on average (17%; DD-r²SCAN's missed by 12% and HISS's by 11%) and by up to 1.3 in ZnO, though changes over 0.2 eV within a host all had the right sign. Ten widths in GaN were within 11% on average, but their order was unreliable.", "cross_sections": "Missed badly. 30 of 44 got a value. The 16 that release under three times their relaxation energy were off by a median factor of 10, and by up to 10⁵. The other 14 were off by a median factor of about 6,000, and by up to 10¹⁰ or more, nearly all too low, as were all 7 at attractive centres.", "barriers": "Missed. The cross-sections' own had a value for only 11, which missed by 0.02 eV on average, or as much as their size. Of the 16 classical barriers on the curves, 8 were under 0.1 eV, and the rest were 0.12 to 2.3 eV. So a high barrier or a small cross-section here doesn't show that the real capture is slow."}, "known_error": "A random sample, of 69 levels of 25 defects, was repeated in HSE06 in a cell about twice as large, at one k-point. In gaps over 2 eV the levels moved by 0.3% of the gap on average, the relaxation energies by 1.5% of their mean and the barriers by 5% of theirs. In narrower gaps those were 1.3%, 7% and 27%, the last mostly in a few cases. Cross-sections typically moved under twofold, but at worst by over 10⁵ (in Ge). By the later, fuller set of those repeats, about one in nine distances between the minima, and one in seven Huang–Rhys factors, moved by 10% or more. Searching 26 crossings in all coordinates changed their barriers by about 20% of their mean, and lowered 5 by over 0.1 eV. In a small cell, VASP's HSE06 repeated 172 sums of the two relaxation energies to 0.3% of their mean in the wider gaps, and to 0.5% in the narrower. In one more it ended in another electronic state, and was 55% higher. A barrier that rests on an extended curve is rough. Searching 47 defects again, with three times the random moves, found a state that was over 0.1 eV lower at 5 of their 154 stable charges (3%), all in oxides.", "definitions": "Q is the mass-weighted distance along the straight line from the higher charge's minimum (x = 0) to the lower's (x = 1). A charge's relaxation energy is its energy at the other's structure above its own minimum. Its phonon energy is from the cell's curvature along Q about that minimum, and its Huang–Rhys factor counts the phonons in its relaxation. A barrier on the curves is the least classical energy at which the two states meet, with the carrier at its band's edge. Tunnelling or a crossing off the line can make a real activation energy far lower, and a repulsive centre's field adds to it. Marcus's is (released − λ)²/4λ, for the mean relaxation energy λ, where the two are within twofold. A capture is inverted if it releases more than the final charge's relaxation energy. Light's energies are vertical ones, between the level and that band's edge. They're given where they lie in the gap and both charges keep the carrier on the defect, and don't show that it glows. A width is at half height, for a Gaussian. It takes one vibration along the line for all those in the cell, and so is narrower than they would give wherever soft and stiff ones both take part. A cross-section is for direct capture by many phonons alone, into one final structure, and is the coefficient over √(3kT/m), with the density-of-states mass. It leaves out capture through excited or hydrogen-like states, other vibrations, Auger capture and light, so a real one can be far larger. The carrier is taken to be in its band, though many oxides trap holes by themselves. A host's atom between the sites, with an empty site beside it, has sometimes just swung aside by about 1 Å, with its bonds whole. A small v is a vacancy.", "notes_with_values_in_HSE06_unless_they_name_another_method": ["In this host HSE06 traps a hole with no defect, about 0.29 eV from its band's edge. So a defect binds one only by as much as its level is deeper than that."], "band_gap_eV": {"HSE06": 5.24, "DD-r²SCAN": 6.03, "HISS": 5.89, "r²SCAN": 4.23}, "level_above_valence_band_eV": {"HSE06": 2.1, "DD-r²SCAN": 2.55, "HISS": 2.32, "r²SCAN": 1.78}, "distance_between_the_minima_u½Å": {"HSE06": 2.47, "DD-r²SCAN": 2.33, "HISS": 2.34, "r²SCAN": 2.37}, "longest_move_of_an_atom_Å": {"HSE06": 0.16, "DD-r²SCAN": 0.16, "HISS": 0.16, "r²SCAN": 0.19}, "part_of_each_relaxation_energy_from_ions_beyond_the_cell_eV": 0.31, "states": [{"charge": 0, "net_spin_μB": 4, "structure_in_HSE06": "One Co lies 0.79 Å from a 7-fold site of La, with 4 O at 1.83 to 1.95 Å.", "relaxation_energy_eV": {"HSE06": 1.29, "DD-r²SCAN": 1.34, "HISS": 1.41, "r²SCAN": 1.08}, "phonon_energy_meV": {"HSE06": 39, "DD-r²SCAN": 43, "HISS": 44, "r²SCAN": 36}, "Huang_Rhys_factor": {"HSE06": 30.0, "DD-r²SCAN": 29.0, "HISS": 30.0, "r²SCAN": 26.0}}, {"charge": -1, "net_spin_μB": 3, "structure_in_HSE06": "One Co lies 0.82 Å from a 7-fold site of La, with 4 O at 2.00 to 2.07 Å.", "relaxation_energy_eV": {"HSE06": 1.27, "DD-r²SCAN": 1.32, "HISS": 1.38, "r²SCAN": 1.06}, "phonon_energy_meV": {"HSE06": 35, "DD-r²SCAN": 38, "HISS": 39, "r²SCAN": 32}, "Huang_Rhys_factor": {"HSE06": 32.0, "DD-r²SCAN": 32.0, "HISS": 33.0, "r²SCAN": 28.0}}], "electron_capture": {"reaction": "Co_La(0) + e⁻ → Co_La(-1)", "centre": "neutral", "energy_released_eV": {"HSE06": 3.14, "DD-r²SCAN": 3.49, "HISS": 3.57, "r²SCAN": 2.45}, "Marcus's_barrier_eV": {"HSE06": 0.68, "DD-r²SCAN": 0.88, "HISS": 0.85, "r²SCAN": 0.44}, "emitted_light_eV": {"HSE06": 1.87, "DD-r²SCAN": 2.17, "HISS": 2.19, "r²SCAN": 1.38}, "its_width_at_0_K_eV": {"HSE06": 0.55, "DD-r²SCAN": 0.58, "HISS": 0.59, "r²SCAN": 0.5}, "absorbed_light_that_frees_the_carrier_eV": {"HSE06": 4.43, "DD-r²SCAN": 4.83, "HISS": 4.98, "r²SCAN": 3.52}, "doubts_on_the_cross_section": "The coupling is that of one of several orbitals of nearly the same energy, so the carrier's own may differ. With the coupling at Co_La(0) instead, HSE06 gives 1.5e-23 cm².", "direct_multiphonon_cross_section_at_300_K_cm²": {"HSE06": 2.1e-22, "DD-r²SCAN": 2.4e-24, "HISS": 4.8e-24, "r²SCAN": 5.4e-20}, "its_range_among_the_hybrids_in_decades": 1.9, "in_HSE06": {"coupling_eV_per_u½Å": 0.023, "coupling_taken_at": "Co_La(-1)", "Sommerfeld_factor_at_300_K": 1.0, "coefficient_at_300_K_cm³_per_s": 2.4e-15, "cross_section_cm²": {"150 K": 1.3e-23, "450 K": 3.7e-21}, "its_activation_energy_near_300_K_eV": 0.16}}, "hole_capture": {"reaction": "Co_La(-1) + h⁺ → Co_La(0)", "centre": "attractive", "energy_released_eV": {"HSE06": 2.1, "DD-r²SCAN": 2.55, "HISS": 2.32, "r²SCAN": 1.78}, "barrier_rests_on_an_extended_curve_in": "HSE06, DD-r²SCAN, HISS and r²SCAN", "Marcus's_barrier_eV": {"HSE06": 0.13, "DD-r²SCAN": 0.28, "HISS": 0.16, "r²SCAN": 0.12}, "emitted_light_eV": {"HSE06": 0.81, "DD-r²SCAN": 1.21, "HISS": 0.92, "r²SCAN": 0.7}, "its_width_at_0_K_eV": {"HSE06": 0.53, "DD-r²SCAN": 0.56, "HISS": 0.57, "r²SCAN": 0.48}, "absorbed_light_that_frees_the_carrier_eV": {"HSE06": 3.37, "DD-r²SCAN": 3.86, "HISS": 3.7, "r²SCAN": 2.84}, "doubts_on_the_cross_section": "An attractive centre often captures much faster through its hydrogen-like states.", "direct_multiphonon_cross_section_at_300_K_cm²": {"HSE06": 5.3e-17, "DD-r²SCAN": 1.2e-18, "HISS": 2.9e-17, "r²SCAN": 7.2e-17}, "its_range_among_the_hybrids_in_decades": 1.6, "in_HSE06": {"coupling_eV_per_u½Å": 0.003, "coupling_taken_at": "Co_La(0)", "Sommerfeld_factor_at_300_K": 8.5, "coefficient_at_300_K_cm³_per_s": 4.1e-10, "cross_section_cm²": {"150 K": 3.6e-17, "450 K": 8e-17}, "its_activation_energy_near_300_K_eV": 0.03}}, "agreement_between_methods": {"the_level_lies": {"in the gap's lower half": "HSE06, DD-r²SCAN, HISS and r²SCAN"}, "the_lower_barrier_on_the_curves_is": {"the hole's": "HSE06, DD-r²SCAN, HISS and r²SCAN"}, "the_electron's_capture_is": {"inverted": "HSE06, DD-r²SCAN, HISS and r²SCAN"}, "the_hole's_capture_is": {"inverted": "HSE06, DD-r²SCAN, HISS and r²SCAN"}, "range_of_λ_among_the_hybrids_as_percent_of_its_mean": 8}, "atoms_in_HSE06": {"orbital_that_takes_the_carrier": "By Löwdin's projections at x = 0.5 and one k-point, which can make like atoms differ, it has 83% on Co1 (mostly d), and 0% on the half of the atoms that is furthest from the defect.", "bonds_and_near_distances_that_change_most_Å_from_0_to_-1": ["O1–O2 3.24 → 3.46", "O3–La6 3.446 → 3.245", "O1–O3 2.78 → 2.97", "O1–Co1 1.829 → 2.003", "O2–Co1 1.835 → 2.004", "La4–O2 2.566 → 2.431", "La5–O1 2.568 → 2.434", "O3–Co1 1.949 → 2.072"], "columns": "atom | place at x = 0, in Å from the defect's middle | move to x = 1, in Å | moments at x = 0 and 1, in μB | Bader charges likewise", "nearest_atoms": ["Co1 | 0.00 0.00 0.00 | -0.04 0.03 -0.03 | 3.08 2.68 | 1.65 1.31", "O1 | -0.07 -1.82 0.13 | 0.03 -0.15 -0.05 | 0.26 0.06 | -1.31 -1.39", "O2 | 1.55 0.98 0.13 | 0.14 0.05 -0.04 | 0.25 0.06 | -1.31 -1.39", "O3 | -0.03 0.02 -1.95 | -0.01 0.01 -0.15 | 0.16 0.06 | -1.34 -1.39", "O4 | -1.69 0.97 0.10 | -0.09 0.05 -0.02 | 0.14 0.06 | -1.36 -1.39", "La1 | 1.96 1.18 -2.43 | 0.01 -0.01 0.04 | 0.01 0.01 | 2.14 2.12", "La2 | -0.05 -2.28 -2.44 | 0.01 0.00 0.05 | 0.01 0.01 | 2.14 2.12", "La3 | -2.04 1.17 -2.40 | -0.01 0.01 0.01 | 0.01 0.01 | 2.13 2.12", "O5 | 2.22 -1.28 2.37 | -0.02 0.00 0.02 | 0.00 0.00 | -1.44 -1.45", "La4 | 3.81 -0.02 0.80 | -0.04 0.02 -0.03 | 0.01 0.01 | 2.15 2.14", "La5 | 1.92 -3.30 0.79 | -0.03 0.01 -0.03 | 0.01 0.01 | 2.15 2.14", "La6 | -0.04 0.06 -5.39 | 0.00 0.00 0.05 | 0.00 0.00 | 2.12 2.12"]}, "curves_in_HSE06": {"columns": "x | Q in u½Å | the cell's energy in eV above its own minimum, of Co_La(0) | of Co_La(-1). Brackets mark a point that the curve leaves out, as one charge's electrons are changing their state there or before it, and a dash one that wasn't obtained.", "points": ["-1.36 | -3.35 | 2.626 | (5.752)", "-1.03 | -2.54 | 1.423 | 4.394", "-0.70 | -1.73 | 0.621 | 2.979", "-0.36 | -0.89 | 0.157 | 1.848", "0.00 | 0.00 | 0.000 | 0.963", "0.25 | 0.62 | 0.068 | 0.530", "0.50 | 1.23 | 0.263 | 0.230", "0.75 | 1.85 | 0.571 | 0.057", "1.00 | 2.47 | 0.979 | 0.000", "1.39 | 3.44 | (1.742) | 0.132", "1.84 | 4.54 | – | 0.590", "2.30 | 5.69 | – | 1.392", "2.80 | 6.91 | – | 2.594"]}, "host_crystal": {"primitive_cell_Å": ["3.9352 0.0000 0.0000", "-1.9676 3.4080 0.0000", "0.0000 0.0000 6.1270"], "supercell_matrix": [[2, 4, 0], [2, -2, 0], [-1, -2, -2]], "nearest_image_Å": 13.6, "means_over_directions_in_r²SCAN": {"optical_permittivity": 4.45, "static_permittivity": 26.2, "mean_longitudinal_optical_phonon_meV": 64}, "masses_of_one_band_and_valley_in_HSE06": {"electron": {"density_of_states": 1.0, "harmonic_mean": 1.0}, "hole": {"density_of_states": 2.3, "harmonic_mean": 1.9}}}, "run_times": ["HSE06 relaxation and search for lower electronic states in our DFT code, 3 runs (120 atoms): 37 to 54 s each on one H100.", "HSE06 in our DFT code: both charges' relaxations, the points of both curves, and the searches for lower electronic states (120 atoms): 388 s on one H100.", "HSE06 relaxation of the perfect supercell, and band edges in the primitive cell, in our DFT code (120 atoms): 19 s on one H200.", "HSE06 electron–phonon couplings with the band edges in our DFT code (120 atoms): 284 s on one H100.", "DD-r²SCAN in our DFT code: both charges' relaxations, the points of both curves, and the searches for lower electronic states (120 atoms): 465 s on one H100.", "DD-r²SCAN relaxation of the perfect supercell, and band edges in the primitive cell, in our DFT code (120 atoms): 19 s on one H200.", "HISS in our DFT code: both charges' relaxations, the points of both curves, and the searches for lower electronic states (120 atoms): 484 s on one H100.", "HISS relaxation of the perfect supercell, and band edges in the primitive cell, in our DFT code (120 atoms): 31 s on one H200.", "r²SCAN in our DFT code: both charges' relaxations, the points of both curves, and the searches for lower electronic states (120 atoms): 3,448 s on 32 vCPUs (Intel Xeon).", "r²SCAN relaxation of the perfect supercell, and band edges in the primitive cell, in our DFT code (120 atoms): 18 s on 32 vCPUs (AMD EPYC)."]}